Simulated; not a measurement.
{"formula": "LaMg8Pd4", "space_group": "I4/mmm", "property": "optical response and colour of a metal", "method": {"name": "r²SCAN", "program": "dft", "known_error": "In our tests on 21 metals, its reflectance near 633 nm missed the measured one by 4 percentage points in the median, but by 19 to 28 in copper, TiN and AuAl₂, and in an earlier test by 38 in VN."}, "notes": ["The spectrum is that of independent particles, without local fields or spin–orbit coupling. The free electrons' damping isn't calculated, but taken as 0.1 eV. The transitions between bands are smeared by 0.1 eV, and their lifetimes, which would smooth peaks and dips, are left out.", "A reflectance is a flat surface's at normal incidence, and the colour is that of its mirror reflection in daylight. They and ε are means over polarisations. The film is free-standing and has that mean ε, and the sunlight is AM1.5G. The sphere is far smaller than the wavelength, and a value for a range is a mean over photon energy.", "r²SCAN misplaces the f levels of La, so the transitions from or to them are unreliable.", "The lowest plasmon is taken as the first energy at which ε₁ rises through zero with an ε₂ under 2, or under 5 if that zero is sharp. The strongest peak of energy loss can lie far higher. Over 8 eV ε₁ often grazes zero, so the plasmon can be many eV wide, and another zero could have counted. Its energy hasn't been tested against measurement."], "values": {"unscreened_plasma_energy_of_free_electrons_eV": 3.67, "least_unscreened_plasma_energy_over_polarisations_eV": 3.15, "polarisation_of_plasmon_and_onset": "across c", "lowest_plasmon_eV": 10.53, "interband_onset_eV": null, "reflectance_percent": {"450 nm": 54, "550 nm": 70, "633 nm": 74, "650 nm": 75}, "permittivity_at_633_nm": {"ε1": -12, "ε2": 11}, "interband_ε2": {"0.5 eV": 150, "0.75 eV": 83, "1 eV": 44, "1.25 eV": 26, "1.5 eV": 19, "2 eV": 11, "3 eV": 7.7, "5 eV": 4.6}, "plasmonic_quality_−ε1/ε2_at_633_nm": 1.1, "colour_CIELAB": {"L*": 86, "a*": 0, "b*": 12, "C*": 12}, "sunlight_absorbed_by_an_opaque_piece_percent": 27, "daylight_through_a_10_nm_film_percent": 37, "width_of_hyperbolic_range_eV": 0.0, "absorption_of_a_small_sphere_in_water_um2_per_um3": {"400 to 700 nm": 26, "700 to 1350 nm": 3.1}, "mean_interband_ε2_from_800_to_2500_nm": 56}, "structure": {"cell": {"a": 9.472, "c": 5.635}, "sites": [["La", "2a", 0, 0, 0], ["Mg", "8i", 0.3393, 0, 0], ["Mg", "8j", 0.2787, 0.5, 0], ["Pd", "8f", 0.25, 0.25, 0.25]], "relaxed_in": "r²SCAN", "starting_structure": "a calculated one from the Alexandria database"}, "ground_state": {"method": "r²SCAN", "program": "dft", "energy_above_hull_meV_per_atom": 51, "magnetic_order": "none"}, "notes_on_the_results": {"notes": ["The free electrons' plasma energy is 3.67 eV (3.9 across c and 3.2 along c). The plasmon is given for light polarised across c, where the crystal conducts best. With the transitions between bands, the lowest plasmon lies at 10.53 eV, where that polarisation's ε₁ rises through zero and ε₂, with the free electrons' part, is 1.0.", "For light polarised across c, the ε₂ of the transitions between bands is already over 1 at 0.3 eV, the lowest energy that is looked at, so no onset is given. A clear window, in which it stays under 1 just above the plasmon, is looked for only where the plasmon lies under 5 eV.", "At 633 nm, by axis, ε is −14 + 7.4i across c and −8.9 + 19i along c. Depending on the polarisation, it reflects 80% across c and 63% along c, a contrast of 16 points by the unrounded values.", "The absorption of a small sphere of it in water has no strong, clear peak between 0.5 and 5 eV, but rises to 115 μm² per μm³ by 5 eV. The sphere's plasmon needs ε₁ near −3.5 and a small ε₂."]}, "run_times": {"this_property": ["r²SCAN single point with independent-particle optics (13 atoms, 256 k-points, 128-point k-mesh for the optics, 188 bands, k·p interpolation between the k-points): 2.2 min on 4 vCPUs (AMD EPYC)."]}}